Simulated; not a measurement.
{"formula": "VNi3", "space_group": "Pmmn", "property": "relaxed structure and formation energy", "method": {"name": "r²SCAN", "program": "dft", "known_error": "On alloys and other crystals with few anions or none in our tests, it missed measured formation enthalpies by 0.05 eV per atom and volumes by 1.5% on average. Its competing phases and elements may have used any of our builds. Put on one zero, their energies agreed within 0.13 meV per atom in nine of ten, but about one magnetic run in fifty ended in another state."}, "notes": ["A learned potential took the relaxation's first steps, and DFT finished it. No distortion of lower symmetry was looked for, except any that an order of spins or orbitals brings, so the crystal may be unstable against one.", "The hull is built from a list of measured and predicted phases of these elements, in the same method. Most of those were relaxed by a learned potential and then loosely by DFT, which in a few left the potential's cell as it was.", "In our tests the cohesive energies of 22 transition metals missed by 0.4 eV per atom on average, and a compound carries its elements' errors in proportion.", "The states at the Fermi level are averaged over about 0.1 eV.", "A label such as Ni1 counts that element's sites, in the structure's order.", "The formation energy is relative to bcc V and ferromagnetic fcc Ni."], "structure": {"origin_choice": 2, "cell": {"a": 4.065, "b": 4.922, "c": 4.341}, "sites": [["V", "2a", 0.25, 0.25, 0.1544], ["Ni", "2b", 0.25, 0.75, 0.1683], ["Ni", "4e", 0.25, 0.0007, 0.6628]], "relaxed_in": "r²SCAN", "before_relaxation": {"source": "a calculated one from the Alexandria database", "space_group": "Pmmn", "origin_choice": 2, "cell": {"a": 4.108, "b": 4.978, "c": 4.394}, "sites": [["V", "2a", 0.25, 0.25, 0.155], ["Ni", "2b", 0.25, 0.75, 0.1676], ["Ni", "4e", 0.25, 0.0003, 0.6631]]}}, "values": {"formation_energy_eV_per_atom": -0.218, "energy_above_hull_meV_per_atom": 6, "cohesive_energy_eV_per_atom": 4.88, "band_gap_eV": 0.0, "states_at_fermi_level_per_eV_per_atom": 0.79, "unenhanced_sommerfeld_coefficient_mJ_per_K2_per_mol_of_atoms": 1.87, "density_g_per_cm3": 8.68, "volume_Å3_per_atom": 10.86, "magnetic_order": "none", "dimensions_of_bonding": 3, "is_polar": false, "nearest_neighbours_Å": {"Ni–Ni": 2.45, "V–Ni": 2.46}, "neighbours": {"V": "12 Ni at 2.46 to 2.53 Å [anticuboctahedron]", "Ni1": "4 V (2 at 2.46 and 2 at 2.47 Å) and 8 Ni (2 at 2.48, 4 at 2.49 and 2 at 2.52 Å) [anticuboctahedron]", "Ni2": "8 Ni at 2.45 to 2.52 Å and 4 V (1 at 2.46, 2 at 2.51 and 1 at 2.53 Å) [anticuboctahedron]"}, "shortest_distances_of_other_pairs_Å": {"V–V": 3.46}, "lowest_mixture_of_other_formulas": [{"formula": "VNi5", "space_group": "C2/m", "share_of_atoms": 0.5, "formation_energy_eV_per_atom": -0.127, "structure_is_from": "Alexandria"}, {"formula": "VNi2", "space_group": "Immm", "share_of_atoms": 0.5, "formation_energy_eV_per_atom": -0.226, "structure_is_from": "the Materials Project"}], "energy_above_that_mixture_meV_per_atom": -41}, "measured": ["Measured on VNi3 (I4/mmm): volume 11.14 Å³/atom (diffraction).", "Measured on VNi3 (I4/mmm): volume 11.31 Å³/atom (diffraction)."], "notes_on_the_results": {"notes": ["The crystal lies 6 meV per atom above another structure of this formula, a measured one (COD 1537762) in space group I4/mmm. That structure has a formation energy of −0.223 eV per atom and 10.9 Å³ per atom, and is listed with 4 atoms in its primitive cell. On its own mesh of k-points, that structure's gap is zero in r²SCAN.", "The relaxed crystal is itself among the listed phases, one built by analogy with a form of TaNi₃.", "No lower state came from starting with parallel or opposed spins."]}, "run_times": {"relaxation_and_ground_state": ["The learned potential PET-OMat, first guess at the structure, which DFT may not use (8 atoms): 9 s on 4 vCPUs (Intel Xeon).", "r²SCAN single point, 9 runs (8 atoms): from 11 s (432 k-points, light settings) to 26 s (360 k-points, spin-polarised, light settings) on 4 vCPUs (Intel Xeon), summing to 2.9 min.", "r²SCAN single point, 4 runs (16 atoms, spin-polarised, light settings): from 7 s (180 k-points) to 42 s (6×6×6 k-mesh) on 16 vCPUs, summing to 75 s.", "r²SCAN relaxation (8 atoms, 420 k-points, 6 steps): 8 s on 16 vCPUs (Intel Xeon).", "r²SCAN single point with band energies (8 atoms, 504 k-points, bands at 420 k-points): 14 s on 16 vCPUs (Intel Xeon).", "Together these used 38 vCPU-minutes."]}}